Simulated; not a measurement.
{"formula": "Cu2Au8Ge", "space_group": "Immm", "property": "plasma frequency and Fermi velocity", "method": {"name": "r²SCAN", "program": "The DFT code and BoltzTraP2 26.3.1", "known_error": "In our tests on 28 metals, its plasma frequencies missed the measured ones by 13% in the median and were mostly too high, most of all in the magnets Fe and FeSn, at 1.7 and 2.6 times the measured."}, "notes": ["BoltzTraP2 interpolated the bands from 11197 irreducible k-points. The sums over the Fermi surface are at 300 K, without spin–orbit coupling. The plasma frequency is Drude's, unscreened. All electrons are taken to have one mean free path λ, which isn't calculated. Correlations that make electrons heavier are left out."], "structure": {"cell": {"a": 4.164, "b": 7.497, "c": 11.888}, "sites": [["Cu", "4i", 0, 0, 0.1929], ["Au", "4g", 0, 0.1823, 0], ["Au", "4j", 0.5, 0, 0.3562], ["Au", "8l", 0, 0.2801, 0.339], ["Ge", "2c", 0.5, 0.5, 0]], "relaxed_in": "r²SCAN", "starting_structure": "a calculated one from the Alexandria database"}, "values": {"plasma_frequency_eV": 5.76, "rms_fermi_velocity_1e5_m_per_s": 8.2, "resistivity_times_mean_free_path_1e-16_ohm_m2": 12.6, "lowest_plasma_frequency_eV": 4.99, "highest_plasma_frequency_eV": 6.48, "resistivity_times_mean_free_path_along_best_axis_1e-16_ohm_m2": 9.9, "resistivity_times_mean_free_path_along_worst_axis_1e-16_ohm_m2": 16.4}, "ground_state": {"method": "r²SCAN", "program": "dft", "energy_above_hull_meV_per_atom": 83, "magnetic_order": "none"}, "notes_on_the_results": {"notes": ["The plasma frequency is 6.48 eV along a, 5.72 along c and 4.99 along b, with a root mean square of 5.76. On their own k-mesh, these sums have 0.32 states per eV and atom at the Fermi level.", "The resistivity times λ is 9.90 × 10⁻¹⁶ Ω m² along a, 13.3 along c and 16.4 along b, with a harmonic mean of 12.6."]}, "run_times": {"this_property": ["r²SCAN single point with band energies, 28 runs (11 atoms, 288 k-points): from 20 s (bands at 192 k-points) to 2.4 min (bands at 861 k-points) on 16 vCPUs, summing to 33 min.", "BoltzTraP2, band interpolation and Boltzmann transport, 4 runs (11 atoms, 6 bands): from 9 s (192 irreducible k-points) to 16 s (1,319 irreducible k-points) on 4 vCPUs (AMD EPYC), summing to 45 s.", "BoltzTraP2, band interpolation and Boltzmann transport, 2 runs (11 atoms, 6 bands): 54 s (3,789 irreducible k-points) and 7.4 min (11,197 irreducible k-points) on 32 vCPUs (AMD EPYC).", "Together these used 13 vCPU-hours."]}}